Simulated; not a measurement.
{"formula": "KSr2LaSe4", "space_group": "P2/m", "property": "Bader charges", "method": {"name": "r²SCAN+rVV10, with Bader's analysis of the density", "program": "our DFT code", "known_error": "In our tests on over 100 crystals, our DFT code's and VASP's mean charges of an element differed by 0.01 e in the median, and by about 0.3 e at most, in perchlorates, where our DFT code's match a calculation with all the electrons."}, "notes": ["A Bader charge is not an oxidation state: in a salt it's usually smaller, and in an alloy it also counts how the atoms share the space.", "Our own script averages the atoms' charges, and gives any maximum of the density on a bond between two like atoms of a non-metal or metalloid to those atoms.", "The remaining notes are on the crystal's structure and ground state.", "The gap in r²SCAN+rVV10 is typically 20 to 30% too narrow, by our tests."], "values": {"mean_charges_e": {"K": 0.77, "Sr": 1.51, "La": 1.87, "Se": -1.41}, "mean_basin_volumes_Å3": {"K": 19.5, "Sr": 19.7, "La": 22.9, "Se": 40.7}}, "structure": {"cell": {"a": 7.594, "b": 4.429, "c": 7.675, "beta": 108.68}, "sites": [["K", "1a", 0, 0, 0], ["Sr", "1e", 0.5, 0.5, 0], ["Sr", "1g", 0.5, 0, 0.5], ["La", "1f", 0, 0.5, 0.5], ["Se", "2m", 0.2449, 0, 0.7378], ["Se", "2n", 0.2539, 0.5, 0.2684]], "relaxed_in": "r²SCAN+rVV10", "starting_structure": "a calculated one from the Alexandria database"}, "ground_state": {"method": "r²SCAN+rVV10", "program": "our DFT code", "energy_above_hull_meV_per_atom": 50, "magnetic_order": "none"}, "run_times": {"this_property": ["Our DFT code, r²SCAN+rVV10 single point with Bader charges (8 atoms, 144 k-points): 44 s on 4 vCPUs (Intel Xeon)."]}}